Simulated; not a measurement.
{"formula": "Sr2Mg3GaSn4", "space_group": "P-4m2", "property": "Mössbauer parameters", "of": {"nucleus": "119Sn"}, "method": {"name": "r²SCAN", "program": "dft", "known_error": "In our tests its isomer shifts missed 27 measured ones by 0.12 mm/s on average, and its splittings were typically a quarter off, and too large for tin(II)."}, "notes": ["The parameters are for atoms at rest. Velocities are for the γ ray of 23.87 keV. The splitting has the sign of eQVzz, for the excited level's tabulated quadrupole moment Q of −132 mb (Stone, IAEA, INDC(NDS)-0833, 2021). A site's number counts its element's sites in the structure's order.", "The isomer shift is against CaSnO₃ or SnO₂, from the density at the nucleus by a straight line that is fitted to the measured shifts of 27 sites. How well it ranks similar crystals hasn't been tested.", "Spin–orbit coupling is left out, which can move the gradients at and beside Sn. In our tests it moved some heavy elements' by next to nothing, and Bi's in Bi₂Se₃ by over half."], "values": {"sites": {"Sn1": {"isomer_shift_mm_per_s": 2.25, "quadrupole_splitting_mm_per_s": 1.62, "Vzz_1e21_V_per_m2": -19.5, "asymmetry": 0, "Vzz_axis": "along c"}, "Sn2": {"isomer_shift_mm_per_s": 2.25, "quadrupole_splitting_mm_per_s": 1.76, "Vzz_1e21_V_per_m2": -21.3, "asymmetry": 0, "Vzz_axis": "along c"}, "Sn3": {"isomer_shift_mm_per_s": 1.87, "quadrupole_splitting_mm_per_s": -1.43, "Vzz_1e21_V_per_m2": 16.4, "asymmetry": 0.56, "Vzz_axis": "at right angles to c"}}, "mean_isomer_shift_mm_per_s": 2.06}, "structure": {"cell": {"a": 4.847, "c": 11.763}, "sites": [["Sr", "2g", 0, 0.5, 0.2517], ["Mg", "1a", 0, 0, 0], ["Mg", "2g", 0, 0.5, 0.6336], ["Ga", "1b", 0.5, 0.5, 0], ["Sn", "1c", 0.5, 0.5, 0.5], ["Sn", "1d", 0, 0, 0.5], ["Sn", "2g", 0, 0.5, 0.8686]], "relaxed_in": "r²SCAN", "starting_structure": "a calculated one from the Alexandria database"}, "ground_state": {"method": "r²SCAN", "program": "dft", "energy_above_hull_meV_per_atom": 71, "magnetic_order": "none"}, "notes_on_the_results": {"notes": ["By Löwdin's projections, Sn1's valence shell holds 1.62 s and 3.34 p electrons, of which the p orbital along the axis of Vzz holds 1.35 electrons, and the two across it 1.00 each on average; Sn2's valence shell holds 1.62 s and 3.35 p electrons, of which the p orbital along the axis of Vzz holds 1.36 electrons, and the two across it 0.99 each on average; Sn3's valence shell holds 1.42 s and 3.53 p electrons, of which the p orbital along the axis of Vzz holds 0.94 electrons, and the two across it 1.30 each on average. These counts move charge from anions to cations, so they compare only between sites with like neighbours, and to about 0.03 electron. In our tests such counts followed large changes of a gradient, but not always those of about 10%. In a few test crystals an s electron was worth about +3.6 mm/s of shift, and a p electron −0.4."]}, "run_times": {"this_property": ["r²SCAN single point with electric field gradients, 2 runs (10 atoms): 15 s (726 k-points) and 21 s (1,440 k-points) on 16 vCPUs (AMD EPYC).", "r²SCAN single point (10 atoms, 300 k-points): 37 s on 4 vCPUs (AMD EPYC).", "Together these used 12 vCPU-minutes."]}}